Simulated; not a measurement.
{"formula": "Y4NiZn3", "space_group": "P4/mmm", "property": "orbital make-up of the electronic states", "method": {"name": "r²SCAN, with Löwdin's projections of the states", "program": "our DFT code", "known_error": "In our tests on 61 crystals, our DFT code and VASP agreed within 0.05 eV on a centre and 1 point on a share nine times in ten, but another choice of orbitals often changes a share by 10 to 60% of itself, and typically moves a centre by 0.1 eV, or by 0.3 for an early metal's d and 0.7 for a metal's p."}, "notes": ["Our DFT code projects the states on free atoms' orbitals, made orthogonal by Löwdin's method, and our own script averages over energy, so counts and shares are approximate.", "A shell's centre is the mean energy of the middle 80% of its filled states, over all its element's atoms, and its marks are the means around their 10% and 90% points. Its count includes its share of the bonds, so a formally empty shell has one too.", "In our tests against measurement (in arXiv:1505.05245 and arXiv:2007.11150), r²SCAN put the d states of Zn and Cd 1.6 to 3.2 eV too high.", "Energies are from the Fermi level, and states are counted down to −12 eV, or −17 for Y 4d and Zn 3d. A shell may have gaps between its marks, so its centre is a mean and needn't be a level. Weight in a distant band can pull a mark far out, and the centre too.", "Densities of states are of both spins, and are converged to about 5%, except beside narrow peaks and in dips. Those at the Fermi level are averaged over about 0.1 eV, so beside a steep edge they take in its tail.", "The rest of the states lies in shells that aren't named, such as most elements' outer s, or in no orbital, as between the atoms. Most metals' empty p shells aren't projected on, so their neighbours' counts and shares take in part of that weight.", "The d shell of Y is wide enough to take in part of the neighbours' states, so its weight in the filled states and at the Fermi level can be too high."], "values": {"filled_shells": {"Y 4d": {"electrons_per_atom": 2.4, "centre_eV": -1.82, "lower_mark_eV": -4.4, "upper_mark_eV": -0.3}, "Ni 3d": {"electrons_per_atom": 8.9, "centre_eV": -1.74, "lower_mark_eV": -2.2, "upper_mark_eV": -1.0}, "Zn 3d": {"electrons_per_atom": 9.9, "centre_eV": -7.24, "lower_mark_eV": -7.3, "upper_mark_eV": -7.1}}, "states_at_the_fermi_level_per_eV_per_atom": 0.75, "mean_states_per_eV_per_atom_in_ranges_from_the_fermi_level": {"−1.5 to 0 eV": 0.74, "−0.3 to 0 eV": 0.68, "0 to 0.3 eV": 0.74, "0 to 1.5 eV": 0.66}, "shares_at_the_fermi_level_percent": {"Y 4d": 67, "Ni 3d": 6, "Zn 3d": 1, "the rest": 26}, "states_at_the_fermi_level_per_eV_per_atom_of_its_element": {"Y 4d": 1.01, "Ni 3d": 0.37, "Zn 3d": 0.019}}, "structure": {"cell": {"a": 3.508, "c": 14.108}, "sites": [["Y", "2g", 0, 0, 0.115], ["Y", "2g", 0, 0, 0.3721], ["Ni", "1c", 0.5, 0.5, 0], ["Zn", "1d", 0.5, 0.5, 0.5], ["Zn", "2h", 0.5, 0.5, 0.2454]], "relaxed_in": "r²SCAN", "starting_structure": "a calculated one from the Alexandria database"}, "ground_state": {"method": "r²SCAN", "program": "our DFT code", "energy_above_hull_meV_per_atom": 15, "magnetic_order": "none"}, "notes_on_the_results": {"notes": ["Within 1.5 eV of the Fermi level the density of states, per eV and atom and averaged over about 0.1 eV, is highest (1.30) at the lower end of that range. Within 1.5 eV of the Fermi level it is lowest (0.34) at +1.20 eV."]}, "run_times": {"this_property": ["Our DFT code, r²SCAN single point with density of states (8 atoms, 300 k-points, 1,805-point k-mesh for the density of states): 14 s on 16 vCPUs (AMD EPYC)."]}}